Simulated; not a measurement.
{"formula": "Ca2ZnO3", "space_group": "Cmc2_1", "property": "point defect", "of": {"defect": "N on O's site", "site": ["O", "4a", 0, 0.3683, 0.051]}, "method": {"name": "HSE06 supercell at one k-point, with the atoms held where r²SCAN left them after a search in PBEsol, and corrected for its size", "program": "VASP 6.6.1, with our DFT code for the band gap and the permittivities, and pydefect 0.10.1 for the correction"}, "notes": ["Each charge's spin was chosen at a k-point that splits degenerate levels, and in PBEsol unless another came close there, so a higher one may be the true one. Only the nearest neighbours are listed, so longer bonds may be left out.", "The remaining notes are on the crystal's structure and ground state.", "The gap in r²SCAN is typically 20 to 30% too narrow, by our tests."], "caution": "Some of these results are doubtful; see the notes after them.", "structure": {"cell": {"a": 11.246, "b": 6.483, "c": 4.83}, "sites": [["Ca", "8b", 0.1601, 0.1772, 0], ["Zn", "4a", 0, 0.3382, 0.4701], ["O", "4a", 0, 0.3683, 0.051], ["O", "8b", 0.1536, 0.1766, 0.5095]], "relaxed_in": "r²SCAN", "starting_structure": "a calculated one from the Alexandria database"}, "values": {"host_band_gap_eV": 4.07, "stable_charges": [3, 2, 0, -1], "transition_levels": [{"charges": "+3/+2", "above_valence_band_eV": 0.38, "below_conduction_band_eV": 3.69}, {"charges": "+2/0", "above_valence_band_eV": 1.51, "below_conduction_band_eV": 2.56}, {"charges": "0/-1", "above_valence_band_eV": 2.16, "below_conduction_band_eV": 1.91}]}, "ground_state": {"method": "r²SCAN", "program": "our DFT code", "energy_above_hull_meV_per_atom": 100, "magnetic_order": "none"}, "notes_on_the_results": {"notes": ["Charges from +3 to −1 were calculated, in a supercell of 72 atoms whose images lie 9.7 Å apart. There, at one mean-value k-point, away from Γ, VASP relaxed 19 defect structures with PBEsol, and then, with r²SCAN, the best at each charge that the defect held. A relaxation stops, often at its first step in the second functional, once it is predicted to gain under 4 meV more in the first or 8 meV in the second, and that gain is counted. One that runs out of steps may have up to 50 meV left. The size correction (after Kumagai and Oba) uses a static permittivity of 7.1 to 13.7 by axis. Of two sites it is on the one that is lowest at a charge of −1, by 0.15 eV in PBEsol. Its other charges were started only there, and on another site its levels may differ.", "VASP then ran HSE06 on five of the defect's structures and on the perfect cell, with the atoms held. Those are the states that were stable in r²SCAN or might become so, and the hybrid hasn't tested any other charge. The valence-band top is the perfect cell's highest level, moved by r²SCAN's step from its k-point to the true top, and the gap of 4.1 eV is HSE06's by our DFT code.", "As the Fermi level rises through the gap, the defect's charge goes from +3 to +2, then 0, then −1. (+3/+2) lies 0.38 eV above the valence-band top and 3.69 eV below the conduction-band bottom. (+2/0) lies 1.51 eV above the valence-band top and 2.56 eV below the conduction-band bottom. It takes more than one electron at once (negative U), and there the charge +1 lies 0.41 eV higher. (0/−1) lies 2.16 eV above the valence-band top and 1.91 eV below the conduction-band bottom.", "Counting from the valence-band top, the study from r²SCAN's energies, in the same gap, has (+3/+2) at 0.43 eV; (+2/0) at 1.41 eV; (0/−1) at 2.20 eV.", "At a charge of −1, it has 3 Zn at 1.91 to 2.27 Å and 2 Ca at 2.24 Å, where O had 2 Zn at 1.94 to 2.03 Å and 2 Ca at 2.20 Å. At a charge of 0, with one unpaired electron and 79% of the atoms' spin on one N, it has 2 Zn at 1.92 to 2.04 Å and 2 Ca at 2.29 Å, where O had 2 Zn at 1.94 to 2.03 Å and 2 Ca at 2.20 Å. At a charge of +2, with one unpaired electron and 69% of the atoms' spin on one N, it has 1 O at 1.39 Å and 1 Zn at 1.96 Å, where O had 2 Zn at 1.94 to 2.03 Å and 2 Ca at 2.20 Å (of which 2 Ca are now 2.56 Å away and 1 Zn is now 2.41 Å away), and lies 0.7 Å off the site, and one O atom has moved 0.9 Å towards the defect's site. At a charge of +3, with two unpaired electrons and 88% of the atoms' spin on one N and one O, it has 1 O at 1.28 Å and 1 Zn at 2.08 Å, where O had 2 Zn at 1.94 to 2.03 Å and 2 Ca at 2.20 Å (of which 2 Ca are now 2.73 Å away and 1 Zn is now 2.50 Å away), and lies 0.9 Å off the site, and one O atom has moved 0.8 Å towards the defect's site.", "At a charge of +3, HSE06 leaves a force of 1.0 eV/Å, net of any in the perfect cell, on an atom, so that state might gain up to some tenths of an eV by relaxing.", "In the study in r²SCAN, the last hole at a charge of +3 is bound hardly more deeply, if at all, than one that traps itself in the perfect crystal, which gains 0.57 eV with its self-interaction avoided. So it may belong or pass to the host, and that charge may not be stable. HSE06 often makes so wide a gap too narrow, by a few tenths of an eV or, in the widest, by over 2 eV, so levels may lie further from one edge or both than is given, and one just inside the true gap may be missed.", "Another form of this crystal is 2 meV per atom lower, so this one may be unstable to a distortion that this supercell can't hold."], "on_the_method": {"known_error": "Only two deep acceptors' levels were checked, which were 0.06 and 0.13 eV deeper than measured."}}, "run_times": {"this_property": ["Our DFT code, r²SCAN single point (12 atoms, 48 k-points): 9 s on 4 vCPUs (AMD EPYC).", "Our DFT code, HSE06 single point with band energies (12 atoms, 48 k-points, bands at 1 k-point): 50 s on 16 vCPUs (AMD EPYC).", "Our DFT code, r²SCAN single point with band energies (12 atoms, 150 k-points, bands at 4 k-points): 14 s on 4 vCPUs (AMD EPYC).", "Our DFT code, r²SCAN DFPT Γ-point phonons, permittivity and Born charges with their ground state (12 atoms, 48 k-points, further k-points of its own for the field's response): 32 s on 16 vCPUs (AMD EPYC).", "pydefect, finite-size charge corrections, 25 runs: 2 to 3 s each on 4 vCPUs, summing to 53 s.", "Its runs, timed or not, include those on the perfect crystal, and the semilocal search for the defect's structures."]}}